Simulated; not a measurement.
{"what": "The least recoil energy that knocks Cl off a surface, as in sputtering and in the ion step of plasma atomic layer etching", "surface": "chlorinated monoclinic HfO₂(-111), with 2.3 terminal Cl and 6.9 bridging Cl per nm²", "kick": "It's given to the Cl atom, 50° from the outward normal, towards one azimuth that was drawn at random from those with no atom straight ahead.", "series": "Other records change the material, its ending, the modifier, its coverage, the kicked atoms or the angle.", "method": "Born–Oppenheimer molecular dynamics in plane-wave PAW DFT, with r²SCAN in VASP, a cutoff of 400 eV and no dipole correction. It has Γ alone, Gaussian smearing of 0.08 eV, whose free energy it follows, and the PAW files Cl, Hf_pv and O.", "search": "The kicked atoms are given one common velocity, and the rest start still, at 0 K. Velocity Verlet moves them on VASP's forces, with no thermostat and a time step that keeps each move under about 0.1 Å. As bonds stretch, the electrons are solved again from spin-polarised starts, and a lower state is taken. A trial near the threshold then goes back to about where that state became the lower. The energy that it still gains is added to the outward motion of the kicked atoms and their ligands. A trial ends once the leading atom has turned back, or has come clear, with whatever it carries, by 2.5 Å more than the covalent radii's sum and at least 4 Å, or by 0.8 Å less once it's over the whole slab and pulled by under 0.2 eV/Å. One that does neither in 1.6 ps or 700 steps, or that nears the slab's next image, counts as not leaving. One that is clear counts as leaving if it has energy to spare. That is its kinetic energy along the normal, less the binding that remains and the numerical drift of the total energy, of which a hot molecule, or one with atoms that weren't kicked, is charged only its rise's share. The binding comes from the slab and the fragment calculated apart, each neutral and as it stands. Kicks are tried until one that takes it off and one that doesn't lie within 6%. That assumes that a stronger kick never does less, which can fail where the atom runs into others or can take them with it. Where that seemed likely, a weaker kick was tried too.", "limits": "This is one site and one direction, and counts only the first flight. What leaves is taken to be neutral, and the electrons stay in their lowest state that was found. Their total spin is free to change, which a real flight may be too quick for, and would then cost more. There are no vibrations, which would spread the threshold, and no spin–orbit coupling, which would lower it for a heavy open-shell atom. It isn't the ion energy at which sputtering begins, since an ion passes on only part of its energy, and that has to be turned outwards.", "check_against_measurements": "Three thresholds in r²SCAN were checked against electron-beam damage. A threshold's largest part is the energy to free an atom, which was checked by 24 elements' cohesive energies, without zero-point or spin–orbit terms. In r²SCAN those are a mean of 0.36 eV (6%) off, and the differences between elements 0.51 eV (25%), of which 94% have the right sign. The three thresholds meet the marks that were set beforehand, and those differences miss theirs, of 20%. Neither check has a surface of this sort, so it's unchecked.", "slab": "Hf₃₆Cl₂₄O₆₀, over 131 Å². The slab was cut from the bulk crystal, with 3 trilayers, of which the lowest is held. Some of the top layer's O were each exchanged for two Cl, at places that were sought with the learned potential PET-MAD and ranked in r²SCAN+rVV10. Its back has the same ending, which is held too. Its Cl are crowded, as close as about 3 Å, so taking one off also releases strain. Its lattice is r²SCAN+rVV10's, from our DFT code. Its free atoms were relaxed in r²SCAN in VASP, to a largest force of 0.03 eV/Å.", "threshold_in_r²SCAN": {"eV": 8.92, "between_eV": [8.755, 9.236], "found": "where the spare energy vanishes, by interpolation", "the_Cl_leaves_just_above_it_as": "Cl", "ratio_to_the_frozen_removal_energy": 1.69, "note": "After a kick of 8.755 eV, Cl comes clear, but too slowly along the normal to get away. It then still has 3.5 eV of sideways motion, and wasn't followed further, so it might bounce off, and a kick under this threshold remove it in the end."}, "the_kicked_atoms": {"about": "In r²SCAN, before the kick. Bonds are judged by distance, up to 1.25 times the covalent radii's sum, but none is counted between a compound's cations, and only one for an H on a non-metal. Bader's charges scatter by about 0.1 e between like atoms.", "kicked_mass_Da": 35.5, "depth_of_the_Cl_under_the_highest_atom_Å": 0.0, "bonds_to_the_rest_Å": {"Cl–Hf": [2.42]}, "Bader_charges_e": {"the_kicked_Cl": -0.66, "mean_of_the_atoms_that_hold_it": {"Hf": 2.57}}, "the_slab's_gap_on_these_k_points_eV": 3.66}, "frozen_removal_energy": {"about": "The energy to take the kicked atoms far away with every atom frozen, theirs and the slab's, as single points on the r²SCAN structure. The slab and the free atoms are each neutral, and each the lowest that a few starting spins led to. The other methods start from r²SCAN's electronic states, and only rVV10 has long-range dispersion. Nothing relaxes, so it's more than a desorption energy.", "eV": {"r²SCAN": 5.28, "r²SCAN+rVV10": 5.44, "PBEsol": 5.28, "RPBE": 4.73, "HSE06": 5.23}, "the_methods": "agree that it costs energy", "spread_eV": 0.71, "spread_%_of_r²SCAN's": 13.4, "moments_in_r²SCAN_μB": {"free Cl": 1, "the slab that is left": 0.99}}, "trials_in_r²SCAN": [{"kick_eV": 8.755, "outcome": "Cl comes clear, but would fall back", "after_fs": 111, "steps_calculated": 68, "highest_rise_Å": 3.27, "kinetic_energy_along_the_normal_eV": 0.82, "binding_that_remains_eV": 0.85, "spare_eV": -0.05, "gained_by_changes_of_spin_state_eV": 0.01, "drift_of_the_total_energy_%_of_the_kick": 0.4}, {"kick_eV": 9.236, "outcome": "Cl leaves", "after_fs": 103, "steps_calculated": 66, "highest_rise_Å": 3.24, "kinetic_energy_along_the_normal_eV": 1.02, "binding_that_remains_eV": 0.88, "spare_eV": 0.11, "gained_by_changes_of_spin_state_eV": 0.01, "drift_of_the_total_energy_%_of_the_kick": 0.3}, {"kick_eV": 10.52, "outcome": "Cl leaves", "after_fs": 94, "steps_calculated": 66, "highest_rise_Å": 3.35, "kinetic_energy_along_the_normal_eV": 1.5, "binding_that_remains_eV": 0.88, "spare_eV": 0.57, "gained_by_changes_of_spin_state_eV": 0.02, "drift_of_the_total_energy_%_of_the_kick": 0.4}, {"kick_eV": 11.96, "outcome": "Cl leaves", "after_fs": 86, "steps_calculated": 66, "highest_rise_Å": 3.43, "kinetic_energy_along_the_normal_eV": 2.06, "binding_that_remains_eV": 0.9, "spare_eV": 1.12, "gained_by_changes_of_spin_state_eV": 0.02, "drift_of_the_total_energy_%_of_the_kick": 0.3}], "the_slowest_flight_that_left": {"about": "In r²SCAN, after the kick of 9.236 eV. The rise, the kinetic energy and the pull are along the normal, for the centre of mass of the kicked atoms with any ligands that hung on them, less any that have broken away. Their moment is that within the PAW spheres, which hold only part of it.", "columns": ["fs", "rise_Å", "kinetic_energy_eV", "the_cell's_potential_energy_eV", "pull_back_eV_per_Å", "moment_μB"], "rows": [[11.64, 0.51, 3.16, 0.99, 1.73, 0.0], [25.7, 1.05, 2.38, 2.32, 1.13, 0.0], [39.38, 1.52, 1.93, 3.03, 0.83, 0.0], [55.43, 2.01, 1.56, 3.45, 0.7, 0.0], [73.83, 2.52, 1.25, 3.68, 0.52, 0.0], [94.5, 3.04, 1.07, 3.84, 0.26, 0.28]], "hardest_pull_eV_per_Å": 1.74, "at_a_rise_of_Å": 0.46, "as_Cl_comes_clear": {"angle_from_the_normal_deg": 63, "kinetic_energy_of_its_sideways_motion_eV": 3.81, "kinetic_energy_of_the_slab_eV": 0.56, "largest_move_of_an_atom_of_the_slab_Å": 0.37}}, "least_energy_of_a_particle_that_could_give_the_kick": {"about": "By the kinematics of one elastic head-on collision, from the r²SCAN threshold. They hold only for one direct hit from behind the atom, as by an electron that has crossed a thin foil, and aren't thresholds for a plasma's ions.", "an_ion_eV": {"He": 24.5, "Ne": 9.64, "Ar": 8.95, "Kr": 10.7, "Xe": 13.3}, "an_electron_keV": 128.0}, "tests_of_the_method": {"The frozen removal energy in r²SCAN on a shifted 2×2 mesh": {"eV": 5.27, "difference_eV": 0.0, "difference_%": -0.1}}, "structure": {"about": "In Å, with atoms counted from 0.", "cell": [[11.87, 0.0, 0.0], [-4.945, 11.033, 0.0], [0.0, 0.0, 25.3]], "symbols": ["Cl", "Cl", "Cl", "Cl", "Cl", "Cl", "Cl", "Cl", "Cl", "Cl", "Cl", "Cl", "Hf", "Hf", "Hf", "O", "O", "O", "Hf", "Hf", "Hf", "O", "O", "O", "Hf", "Hf", "Hf", "O", "O", "O", "Hf", "Hf", "Hf", "O", "O", "O", "O", "O", "O", "O", "O", "O", "O", "O", "O", "O", "O", "O", "O", "O", "O", "Hf", "Hf", "Hf", "O", "O", "O", "Hf", "Hf", "Hf", "Hf", "Hf", "Hf", "O", "O", "O", "Hf", "Hf", "Hf", "O", "O", "O", "O", "O", "O", "O", "O", "O", "O", "O", "O", "O", "O", "O", "O", "O", "O", "Hf", "Hf", "Hf", "O", "O", "O", "Hf", "Hf", "Hf", "O", "O", "O", "Hf", "Hf", "Hf", "O", "O", "O", "Hf", "Hf", "Hf", "Cl", "Cl", "Cl", "Cl", "Cl", "Cl", "Cl", "Cl", "Cl", "Cl", "Cl", "Cl"], "positions": [[5.172, 9.465, 2.0], [4.512, 2.11, 2.0], [-1.092, 5.788, 2.001], [5.913, 6.187, 2.468], [-0.351, 2.509, 2.469], [0.31, 9.863, 2.469], [7.944, 3.608, 2.684], [-3.265, 10.963, 2.684], [2.34, 7.286, 2.684], [-3.322, 7.982, 2.99], [2.283, 4.305, 2.99], [7.888, 0.628, 2.99], [3.989, 6.012, 4.177], [9.594, 2.335, 4.177], [-1.616, 9.69, 4.177], [4.785, 4.146, 4.191], [10.39, 0.469, 4.192], [-0.821, 7.824, 4.192], [3.752, 2.41, 4.281], [4.412, 9.765, 4.281], [-1.853, 6.087, 4.281], [4.139, 0.48, 4.472], [4.799, 7.835, 4.473], [-1.466, 4.158, 4.473], [6.784, 7.429, 4.666], [0.519, 3.752, 4.666], [6.124, 0.074, 4.667], [2.44, 9.406, 4.759], [1.78, 2.051, 4.759], [8.045, 5.728, 4.76], [1.112, 7.775, 4.874], [6.717, 4.098, 4.874], [0.452, 0.42, 4.874], [0.29, 5.77, 5.122], [6.556, 9.447, 5.122], [5.896, 2.092, 5.122], [-0.585, 2.196, 5.509], [5.68, 5.873, 5.509], [0.076, 9.551, 5.509], [2.778, 6.569, 5.671], [8.383, 2.891, 5.671], [-2.828, 10.246, 5.671], [3.759, 2.913, 6.388], [4.419, 10.268, 6.388], [-1.846, 6.59, 6.388], [7.28, 7.544, 6.746], [1.015, 3.867, 6.746], [6.62, 0.189, 6.746], [0.235, 0.289, 6.978], [0.895, 7.644, 6.978], [6.5, 3.966, 6.978], [5.435, 2.033, 7.279], [6.095, 9.388, 7.279], [-0.17, 5.71, 7.279], [-1.411, 4.086, 7.462], [4.194, 0.408, 7.462], [4.854, 7.763, 7.463], [0.386, 9.67, 7.616], [5.991, 5.993, 7.616], [-0.275, 2.315, 7.616], [2.926, 7.151, 7.663], [8.531, 3.473, 7.663], [-2.679, 10.828, 7.663], [4.065, 5.369, 7.818], [-1.54, 9.046, 7.818], [9.67, 1.691, 7.818], [2.829, 3.737, 7.979], [8.434, 0.059, 7.979], [-2.776, 7.414, 7.979], [1.752, 1.819, 8.292], [8.017, 5.497, 8.292], [2.412, 9.174, 8.292], [-3.972, 9.262, 8.51], [1.633, 5.585, 8.51], [7.238, 1.907, 8.51], [4.501, 2.855, 8.872], [5.162, 10.21, 8.872], [-1.104, 6.532, 8.873], [0.526, 10.232, 9.638], [6.131, 6.555, 9.638], [-0.135, 2.877, 9.638], [-2.377, 10.934, 9.743], [8.834, 3.579, 9.744], [3.228, 7.256, 9.743], [-3.237, 7.356, 10.138], [2.368, 3.678, 10.138], [7.974, 0.001, 10.138], [2.203, 9.029, 10.4], [7.808, 5.352, 10.4], [1.543, 1.674, 10.4], [6.471, 3.735, 10.518], [0.866, 7.412, 10.519], [0.206, 0.057, 10.519], [-3.482, 9.379, 10.56], [2.123, 5.701, 10.559], [7.728, 2.024, 10.56], [4.098, 5.297, 10.821], [9.703, 1.619, 10.821], [-1.507, 8.975, 10.821], [4.493, 3.368, 10.985], [5.153, 10.723, 10.985], [-1.113, 7.045, 10.985], [3.465, 1.625, 11.084], [4.125, 8.98, 11.084], [-2.141, 5.302, 11.085], [-0.704, 10.792, 11.123], [4.901, 7.115, 11.123], [-1.364, 3.437, 11.123], [6.64, 8.822, 12.243], [0.375, 5.144, 12.243], [5.98, 1.467, 12.243], [0.315, 2.178, 12.59], [0.975, 9.534, 12.59], [6.58, 5.856, 12.59], [-2.61, 10.618, 12.807], [2.995, 6.941, 12.807], [8.6, 3.263, 12.808], [3.791, 3.652, 13.28], [-1.811, 7.33, 13.281], [4.452, 11.007, 13.28]], "held_atoms": [0, 1, 2, 3, 4, 5, 6, 7, 8, 9, 10, 11, 12, 13, 14, 15, 16, 17, 18, 19, 20, 21, 22, 23, 24, 25, 26, 27, 28, 29, 30, 31, 32, 33, 34, 35, 36, 37, 38, 39, 40, 41], "kicked_atoms": [118], "direction_of_the_kick": [-0.015, -0.766, 0.643], "moves_of_over_0.2_Å_by_the_end_of_the_trial_at_9.236_eV": {"O 98": [-0.07, -0.12, 0.35], "Hf 101": [0.06, -0.09, -0.2], "O 104": [-0.12, 0.12, 0.32], "Cl 109": [-0.1, 0.14, 0.16], "Cl 116": [-0.16, -0.12, -0.06], "Cl 118": [0.11, -4.94, 3.24]}}, "run_times": ["r²SCAN relaxation in VASP (120 atoms): 1,128 s on 32 vCPUs (AMD EPYC).", "single point in VASP (r²SCAN), 8 runs (119 to 120 atoms): 141 to 1,200 s each on 32 vCPUs (AMD EPYC, Intel Xeon).", "single points of a free atom or molecule in VASP, in several spin states (r²SCAN) (1 atoms): 31 s on 16 vCPUs (AMD EPYC).", "a leg of a r²SCAN trajectory in VASP, 12 runs (120 atoms): 1,382 to 5,465 s each on 32 vCPUs (AMD EPYC, Intel Xeon).", "single points in VASP (r²SCAN, r²SCAN+rVV10, PBEsol, RPBE), 2 runs (119 to 120 atoms): 327 to 871 s each on 32 vCPUs (AMD EPYC, Intel Xeon).", "single points of a free atom or molecule in VASP, in several spin states (r²SCAN, r²SCAN+rVV10, PBEsol, RPBE) (1 atoms): 41 s on 16 vCPUs (AMD EPYC).", "r²SCAN single point in VASP, with Bader's charges by critic2 (120 atoms): 164 s on 32 vCPUs (AMD EPYC).", "single points in VASP (r²SCAN, HSE06), 2 runs (119 to 120 atoms): 1,185 to 3,653 s each on 32 vCPUs (AMD EPYC).", "single points of a free atom or molecule in VASP, in several spin states (r²SCAN, HSE06) (1 atoms): 42 s on 16 vCPUs (Intel Xeon)."]}